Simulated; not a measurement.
{"title": "On bare MgO(100), PCl₃ hands one Cl to one Mg atom, while the rest of it bonds to an O atom", "sort": "barrier of a ligand's transfer to an oxide", "process": "A model of a step in thermal atomic layer etching. Materials and reagents are varied systematically, so this pair needn't be a known or workable etch.", "equation": "O* + PCl₃ → O–PCl₂* + Cl*", "notation": "A star marks what is bound to the surface. Each gas is the one written molecule, though some would condense or form dimers, as those of Al and Ga do strongly.", "surface": "bare MgO(100). The reacting atom is one of the top Mg atoms, chosen for its low coordination. It starts with 5 O as neighbours. Only paths that hand the ligand to that atom were searched.", "series": [{"series": "On oxides, PCl₃ hands one Cl to a metal atom, while the rest of it bonds to an O atom", "what_changes": "the surface", "here": "bare MgO(100)"}, {"series": "On the (100) face of a rock-salt oxide, PCl₃ hands one Cl to a metal atom, while the rest of it bonds to an O atom", "what_changes": "the compound", "here": "MgO"}, {"series": "On bare MgO(100), a reagent hands one Cl to one Mg atom, while the rest of it bonds to an O atom", "what_changes": "the reagent", "here": "PCl₃"}], "method": {"slab": "The slab was cut from the bulk crystal, with 3 planes, of which the lowest is held. Its back is bare and relaxed. For this record DFT relaxed all but the 32 held atoms of the slab's 96 (Mg₄₈O₄₈), in a periodic cell of 11.87 by 11.87 Å at 90° (1.41 nm²) that is 20 Å high.", "dft": "Plane-wave PAW DFT, with a cutoff of 540 eV (around which the plane waves fade out), the Γ point alone, Gaussian smearing of 0.02 eV and a dipole correction. Each gas is one molecule in a box, at the same cutoff. Structures were converged on r²SCAN+rVV10's own forces, to 0.03 eV/Å unless a doubt says otherwise, by our optimiser, in which a learned potential only chooses the next point. Each energy is then a single point with a search for lower electronic states, magnetic ones included. The values in HSE06-D3(BJ), rev-vdW-DF2, RPBE and ωB97M-V are such single points on r²SCAN+rVV10's structures, and not those methods' own minima or saddles. RPBE has no dispersion term, so can put a state that dispersion binds, as it does a large adsorbed molecule, far too high.", "search": "Paths were searched with the potential PET-MAD (PET-MAD-S 1.6, learned from r²SCAN without spin), with D3(BJ) added. From 24 choices of reacting atoms it relaxed 195 poses with the bonds half made, tried to climb from 33 of them to saddles, and drove the bonds from 20 other starts, and found 44 paths, repeats included. The choices were of these sorts: P goes to a bridging O of the same Mg atom; P goes to a bridging O that isn't bonded to that Mg atom. 5 of the lowest paths were then tried in DFT. The record gives one that runs downhill from the gas if there is one, and otherwise the lowest, preferring those without side reactions. Each saddle has a negative curvature in DFT, and was followed down on both sides. A lower path, or another reaction altogether, may exist. The chosen path began with the reagent's centre already on the anion, so DFT also sought the way there, by drawing that bond apart.", "zero_point_terms": "They are harmonic, from the vibrations of 16 atoms at and around the reacting bonds, with all the others held.", "warnings": "The optimiser's points go through the program's interface for dynamics, which can warn of a trajectory's energy whenever the search jumps to an unrelated structure. A real change of electronic state at a given structure shows against its single point, and is then listed as a doubt."}, "known_errors": ["This sort of step hasn't been checked against measurements on surfaces.", "A search with twice the effort and another seed led DFT to a highest saddle or a product over 0.1 eV lower in 8 of 28 repeated cases (by up to 1.19 eV), and to another sort of outcome in 3. On bare oxides alone, it found a lower one in 4 of 7. A finer k-mesh changed 14 cases' energies by 0.003 eV on average (0.4% of their mean size), and by at most 0.01.", "Molecules and crystals passed our check of the changes between like cases, against measured or tabulated enthalpies, which include the vibrations that these energies lack. r²SCAN+rVV10's mean errors, with their shares of the enthalpies' mean size, were 0.17 eV (5%) for 19 sublimations of halides, 0.10 eV (9%) for 13 gaseous dimers and adducts, 0.31 eV (33%) for 9 gas reactions that each exchange two to four F for Cl (half of it from InF₃ alone) and 0.33 eV (35%) for 4 reactions that form gaseous acetylacetonates. In the first two groups its values mostly lie above the enthalpies. On r²SCAN+rVV10's structures the four shares were 4, 8, 50 and 52% in HSE06-D3(BJ); 11, 10, 39 and 46% in rev-vdW-DF2; 43, 42, 41 and 53% in RPBE; 4, 5, 35 and 24% in ωB97M-V.", "Energies are electronic ones, extrapolated to no smearing, with no zero-point, thermal or entropy terms and no spin–orbit coupling. They hold for this slab and coverage, and the slab's size wasn't varied for this case.", "Products in which the halogen has also taken the site of one of the surface's O weren't sought, so the series leave out the few that turned up. "], "doubts": ["Some of these results are doubtful; see the notes after them."], "reacting_bonds": {"site_and_mechanism": "P goes to a bridging O that isn't bonded to that Mg atom", "bonds_to_form": ["Cl99–Mg74", "P97–O81"], "bonds_to_break": ["P97–Cl99"]}, "outcome": "One saddle was found on the path.", "values": [{"quantity": "barrier, for a later part of the step"}, {"quantity": "saddle's energy from the gas, for a later part of the step"}, {"quantity": "reverse barrier, for a part of the step"}, {"quantity": "adsorption energy", "definition": "The energy of the path's start less that of the reactants apart. It's negative where the gas binds. That state is a chemically bound adduct, with P97–O81 formed. Only places near the reacting sites were searched.", "eV": {"r²SCAN+rVV10": -1.59, "HSE06-D3(BJ)": -1.89, "rev-vdW-DF2": -1.36, "RPBE": -0.45, "ωB97M-V": -1.54}, "agreement": "The slab's 4 methods with dispersion agree on the sign, and span 0.53 eV, or 33% of r²SCAN+rVV10's value. RPBE, without dispersion, has the same sign as r²SCAN+rVV10.", "zero_point_term_to_add_eV": {"r²SCAN+rVV10": 0.02}}, {"quantity": "reaction energy", "definition": "The energy of the path's end less that of the reactants apart. It's negative where the step releases energy. The product is the minimum in which this path ends, and may not be the lowest.", "eV": {"r²SCAN+rVV10": -1.1, "HSE06-D3(BJ)": -1.44, "rev-vdW-DF2": -0.8, "RPBE": 0.0, "ωB97M-V": -1.11}, "agreement": "The slab's 4 methods with dispersion agree on the sign, and span 0.64 eV, or 58% of r²SCAN+rVV10's value.", "zero_point_term_to_add_eV": {"r²SCAN+rVV10": 0.04}}], "notes": ["A separate search over sites and conformers found no product of this equation alone that lies more than 0.05 eV below this path's.", "No rate is given, since the barrier or the vibrations that were calculated don't support one."], "states": {"about": "All of these are r²SCAN+rVV10's, unless a key names another method. An atom's number is its place in the cell, and a bonded neighbour is any atom within about 1.3 times the sum of the covalent radii, which at a saddle can be a mere contact. Energies count from the surface before the step, with any arriving gas far away. An imaginary wavenumber is from DFT's curvature along a direction that the optimiser's model gave, so its size is a lower limit. A slab's gap and edges are those of the whole thin slab at its k-points, surface states and underside included, so they aren't the material's own. Where a molecule has no bound empty level, its LUMO is a state of its box. The dipole is the whole cell's, and is positive where its positive end is on top.", "in_order": [{"state": "the surface before the step", "is": "a minimum", "bonded_neighbours_Å": {"Mg74": "O58 2.08, O90 2.10, O89 2.10, O85 2.10, O86 2.10", "O81": "Mg65 2.10, Mg66 2.10, Mg69 2.10, Mg70 2.10, Mg33 2.12"}, "bader_charges_e": {"Mg74": 1.74, "O81": -1.74}, "gap_eV": {"r²SCAN+rVV10": 4.09, "HSE06-D3(BJ)": 4.89}, "band_edges_from_the_vacuum_eV": {"r²SCAN+rVV10": {"highest_filled": -5.45, "lowest_empty": -1.36}, "HSE06-D3(BJ)": {"highest_filled": -6.1, "lowest_empty": -1.22}}, "dipole_e_Å": 0.0}, {"state": "the arriving gas", "is": "a molecule of PCl₃", "lengths_Å": {"P97–Cl99": 2.06}, "bonded_neighbours_Å": {"P97": "Cl99 2.06, Cl98 2.06, Cl100 2.06", "Cl99": "P97 2.06"}, "bader_charges_e": {"P97": 1.64, "Cl99": -0.55}, "homo_lumo_gap_eV": {"r²SCAN+rVV10": 5.21, "HSE06-D3(BJ)": 6.04}}, {"state": "the path's start", "is": "a minimum", "energy_eV": -1.59, "lengths_Å": {"Cl99–Mg74": 3.82, "P97–O81": 1.61, "P97–Cl99": 2.43}, "bonded_neighbours_Å": {"Mg74": "O90 2.09, O89 2.09, O58 2.09, O86 2.11, O85 2.13", "O81": "P97 1.61, Mg66 2.32, Mg65 2.35, Mg70 2.36, Mg69 2.40", "P97": "O81 1.61, Cl98 2.14, Cl99 2.43, Cl100 2.44", "Cl99": "P97 2.43, Mg70 2.47"}, "bader_charges_e": {"Mg74": 1.75, "O81": -1.66, "P97": 1.71, "Cl99": -0.67, "sum over the atoms from the gas": -0.2}, "gap_eV": {"r²SCAN+rVV10": 3.82, "HSE06-D3(BJ)": 4.44}, "dipole_e_Å": -0.92, "other_bonds_since_the_reactants": "Mg65–Cl100, Mg69–Cl98 and Mg70–Cl99 formed, and Mg33–O81 parted"}, {"state": "the saddle", "is": "a saddle", "energy_eV": -1.04, "lengths_Å": {"Cl99–Mg74": 2.35, "P97–O81": 1.6, "P97–Cl99": 4.99}, "angles_deg": {"P97–Cl99–Mg74": 85, "Cl99–P97–O81": 88}, "imaginary_wavenumber_per_cm": 37, "bonded_neighbours_Å": {"Mg74": "O90 2.12, O89 2.13, O86 2.18, O85 2.22, O58 2.41, Cl99 2.35", "O81": "P97 1.60, Mg65 2.29, Mg69 2.33, Mg66 2.34, Mg70 2.41", "P97": "O81 1.60, Cl98 2.05, Cl100 2.12", "Cl99": "Mg74 2.35"}, "bader_charges_e": {"Mg74": 1.75, "O81": -1.66, "P97": 1.82, "Cl99": -0.89, "sum over the atoms from the gas": -0.21}, "gap_eV": {"r²SCAN+rVV10": 3.12, "HSE06-D3(BJ)": 4.02}, "dipole_e_Å": -0.99, "other_bonds_since_the_reactants": "Mg65–Cl100 formed, and Mg33–O81 parted"}, {"state": "the path's end", "is": "a minimum", "energy_eV": -1.1, "lengths_Å": {"Cl99–Mg74": 2.37, "P97–O81": 1.61, "P97–Cl99": 5.15}, "bonded_neighbours_Å": {"Mg74": "O90 2.12, O89 2.13, O86 2.17, O85 2.22, O58 2.41, Cl99 2.37", "O81": "P97 1.61, Mg65 2.27, Mg69 2.28, Mg70 2.36, Mg66 2.38", "P97": "O81 1.61, Cl98 2.05, Cl100 2.10, Mg66 2.69", "Cl99": "Mg74 2.37"}, "bader_charges_e": {"Mg74": 1.75, "O81": -1.66, "P97": 1.79, "Cl99": -0.87, "sum over the atoms from the gas": -0.22}, "gap_eV": {"r²SCAN+rVV10": 3.23, "HSE06-D3(BJ)": 4.09}, "dipole_e_Å": -0.97, "other_bonds_since_the_reactants": "Mg65–Cl100, Mg66–P97 and Mg70–Cl98 formed, and Mg33–O81 parted"}]}, "structures": {"about": "Positions in Å of the reacting groups and the atoms that hold them, with the vacuum along +z. The minima and saddles are r²SCAN+rVV10's. The slab is periodic in its plane, so two bonded atoms may be printed a cell apart.", "the path's start": "O58 5.91 2.96 8.12; Mg65 -0.14 -0.13 10.37; Mg66 -0.11 3.05 10.23; Mg69 3.06 -0.12 10.31; Mg70 3.07 3.08 10.37; Mg74 5.93 2.97 10.21; O81 1.43 1.51 11.00; O85 4.42 1.47 10.21; O86 4.47 4.49 10.18; O89 7.40 1.48 10.23; O90 7.40 4.44 10.23; P97 1.45 1.50 12.61; Cl98 2.93 -0.01 12.95; Cl99 3.16 3.20 12.83; Cl100 -0.29 -0.19 12.83", "the saddle": "O58 5.91 2.96 8.10; Mg65 -0.13 -0.13 10.26; Mg66 -0.13 3.07 10.20; Mg69 3.05 -0.11 10.25; Mg70 3.10 3.06 10.23; Mg74 5.96 2.98 10.51; O81 1.42 1.45 10.86; O85 4.36 1.45 10.20; O86 4.44 4.50 10.19; O89 7.42 1.46 10.19; O90 7.42 4.47 10.19; P97 1.17 1.67 12.43; Cl98 2.99 1.15 13.21; Cl99 5.97 2.98 12.86; Cl100 0.06 -0.06 12.94", "the path's end": "O58 5.91 2.96 8.10; Mg65 -0.11 -0.13 10.25; Mg66 -0.16 3.09 10.19; Mg69 3.05 -0.10 10.23; Mg70 3.10 3.05 10.25; Mg74 5.96 2.97 10.51; O81 1.45 1.43 10.77; O85 4.38 1.45 10.21; O86 4.44 4.49 10.20; O89 7.43 1.46 10.19; O90 7.42 4.47 10.19; P97 1.05 1.88 12.26; Cl98 2.90 2.20 13.08; Cl99 6.05 2.92 12.88; Cl100 0.50 0.02 13.08"}, "notes_on_the_results": {"doubts": ["The bond P97–O81 is already made at the path's start, so the reagent is chemically bound there."]}, "run_times": ["search for a molecule's low forms with the learned potential OrbMol-v2 (4 atoms): 13 s on 8 vCPUs (Intel Xeon).", "search for the step's paths with the learned potential PET-MAD and D3(BJ) (100 atoms): 3,684 s on 16 vCPUs (AMD EPYC).", "r²SCAN+rVV10 relaxation, with the learned potential PET-MAD choosing the steps, 7 runs (96 to 100 atoms): 47 to 294 s each on 16 vCPUs (Intel Xeon).", "r²SCAN+rVV10 single point, with a search for lower electronic states, 10 runs (96 to 100 atoms): 45 to 100 s each on 16 vCPUs (AMD EPYC, AMD EPYC 9755, Intel Xeon).", "r²SCAN+rVV10 relaxation of a molecule in the DFT code, with the learned potential PET-MAD choosing the steps (4 atoms): 23 s on 8 vCPUs (AMD EPYC).", "r²SCAN+rVV10 single point of a molecule in the DFT code, with a search for lower electronic states (4 atoms): 28 s on 8 vCPUs (AMD EPYC).", "r²SCAN+rVV10 search for saddles and their ends in the DFT code, with the learned potential PET-MAD choosing the steps, 2 runs (100 atoms): 975 to 1,199 s each on 16 vCPUs (Intel Xeon).", "search for the lowest product with the learned potential PET-MAD and D3(BJ) (100 atoms): 262 s on 16 vCPUs (AMD EPYC).", "rev-vdW-DF2 single point of a molecule in the DFT code, with a search for lower electronic states (4 atoms): 19 s on 8 vCPUs (Intel Xeon).", "RPBE single point of a molecule in the DFT code, with a search for lower electronic states (4 atoms): 11 s on 8 vCPUs (Intel Xeon).", "HSE06-D3(BJ) single point of a molecule in the DFT code, with a search for lower electronic states (4 atoms): 16 s on 8 vCPUs (AMD EPYC).", "ωB97M-V single point of a molecule in the DFT code, with a search for lower electronic states (4 atoms): 55 s on 8 vCPUs (Intel Xeon).", "rev-vdW-DF2 single point, with a search for lower electronic states (96 atoms): 41 s on 16 vCPUs (AMD EPYC).", "RPBE single point, with a search for lower electronic states (96 atoms): 17 s on 16 vCPUs (AMD EPYC).", "HSE06-D3(BJ) single point, with a search for lower electronic states (96 atoms): 232 s on 16 vCPUs (Intel Xeon).", "ωB97M-V single point, with a search for lower electronic states (96 atoms): 993 s on 16 vCPUs (Intel Xeon).", "rev-vdW-DF2 single points on 3 structures in the DFT code, with a search for lower electronic states (100 atoms): 103 s on 16 vCPUs (AMD EPYC).", "RPBE single points on 3 structures in the DFT code, with a search for lower electronic states (100 atoms): 78 s on 16 vCPUs (Intel Xeon).", "HSE06-D3(BJ) single points on 3 structures in the DFT code, with a search for lower electronic states (100 atoms): 35 s on one H100.", "ωB97M-V single points on 3 structures in the DFT code, with a search for lower electronic states (100 atoms): 64 s on one H100.", "r²SCAN+rVV10 force constants by finite differences in the DFT code, 4 runs (96 to 100 atoms): 678 to 1,248 s each on 16 vCPUs (AMD EPYC, AMD EPYC 9755, Intel Xeon).", "r²SCAN+rVV10 force constants by finite differences in the DFT code (4 atoms): 55 s on 8 vCPUs (AMD EPYC)."]}